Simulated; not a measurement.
{"material": "amorphous SiO₂/largely crystalline HfO₂ with an oxide layer of 75% Pb and 25% V", "family": "dipole layers between amorphous silica and largely crystalline hafnia", "design": {"dopant": "Pb", "codopant": "V", "share": 25}, "added_cations_1e14_per_cm2": {"Pb": 5.44, "V": 1.81}, "method": "Learned potentials made this structure. NEP89 quenched the two films, and PET-MAD relaxed them, and then, with every mass set to 25 u, melted the middle of the stack at 5000 K, held it at 3200 K for 4.5 ps, cooled it to 1400 K in 9 ps and then to 100 K, and relaxed it. r²SCAN at 500 eV (PAW, Γ point, dipole correction) then relaxed it for up to 12 steps, towards 0.12 eV/Å. Atoms tagged 0 stayed where the potentials put them, and those tagged 2 moved as one body. The undoped stacks' and crystalline oxides' values were calculated beforehand in the DFT code, with the same PAW files. A threshold shift is the vacuum step of a blank, which is the same stack with a layer of HfO₂, less this stack's.", "check_against_measurements": "This method missed its check: for six elements, differences between mean shifts were 0.32 V off, where 0.25 was allowed and predicting no change gives 0.44. That supports a large change's direction, and not its size. The other quantities are unchecked. No measured shift was compared for Pb. No measured shift was compared for V.", "limits": "There is no silicon channel, gate metal or fixed charge, and the layer was put at the interface by hand. The potentials have no explicit long-range electrostatics. PET-MAD's energies favour large dipoles more than r²SCAN's do, so it probably exaggerates differences between layers. The slab's free faces can set its gap. The melt's height is fixed by an assumed volume for each oxide, which the added thickness mostly repeats.", "note": "This is one small glass. Its step scatters from glass to glass by 0.6 to 1.2 V, depending on the layer, so only the mean of many is a prediction. A state's shares are as the DFT code divides it among the atoms, and another division would give other shares.", "zero_of_the_shifts": "The blank only adds HfO₂ to HfO₂, which should shift nothing, yet its vacuum step lies 0.26 ± 0.05 V from that of the stack with no layer, for an unknown cause. So the zero of these shifts is unsure by about that much, and those from the blank were mostly more negative than the measured ones.", "threshold_shift_of_all_cells_V": {"mean": -0.784, "standard_error": 0.07, "cells": 127, "mean_from_the_stack_with_no_layer": -0.523}, "r2SCAN": {"vacuum_step_hafnia_less_silica_eV": -1.082, "slab_gap_eV": 2.025, "highest_filled_state_shares": {"O": 0.74, "Si": 0.02, "Hf": 0.02, "Pb": 0.22, "V": 0.01}, "lowest_empty_state_shares": {"O": 0.28, "Si": 0.02, "Hf": 0.0, "Pb": 0.02, "V": 0.68}, "threshold_shift_V": -0.51, "largest_force_left_eV_per_angstrom": 0.733, "dopants": {"Pb": {"effective_coordination_number": 3.33, "oxygen_bond_angstrom": 2.329, "share_of_its_oxygens_on_Si": 0.32, "share_of_its_oxygens_on_Hf": 0.59}, "V": {"effective_coordination_number": 3.86, "oxygen_bond_angstrom": 1.715, "share_of_its_oxygens_on_Si": 0.38, "share_of_its_oxygens_on_Hf": 0.25}}, "Si_O_Si_bridges": 44, "oxygens_on_one_Si": 8, "O_O_bonds": 0}, "structure_from_the_learned_potentials": {"cell_angstrom": [10.5, 10.5, 30.0], "elements": "O O O Si O Si O Si O O O Si Si O Si O Si O O Si O O O Si Si O O O Si Si O Si O Si O Si O Si O Si O O Si O Si O O O O Si O O O O O O O O O O Si O Si O Si O O O O O Si O O O O O Hf O Hf Hf Hf Hf O O O O Hf O O Hf O O Hf O O Hf O O Hf O O O Hf O O O O Hf O Hf Hf O O O Hf O Hf O Hf O Hf O O Hf O O O O O O O O O O Hf Hf O Hf O Hf O O Hf O Pb O O O Pb V O Pb O O Pb Pb O Pb V O O O O", "tags": "0001011001011100000101101101110001101010100110110100101011000011010100011111211122112121222222122211211121212212221112121112222121121121221221121111111111111111111", "positions_angstrom": [[5.747, 2.725, 7.767], [1.735, 3.892, 5.799], [0.318, 4.396, 7.945], [6.213, 3.156, 9.245], [6.294, 5.914, 7.627], [4.85, 4.104, 11.692], [1.459, 3.986, 10.294], [0.259, 4.372, 6.318], [9.318, 0.576, 5.537], [8.896, 6.969, 12.109], [5.131, 6.697, 5.532], [9.776, 9.746, 10.962], [0.589, 5.019, 9.373], [1.49, 3.223, 12.879], [8.843, 1.992, 6.197], [10.344, 5.91, 5.914], [7.461, 5.685, 8.729], [9.013, 8.357, 6.177], [1.593, 8.544, 7.901], [5.376, 9.159, 11.883], [6.5, 4.325, 5.576], [5.329, 8.956, 10.242], [9.885, 2.476, 14.214], [5.953, 2.95, 6.178], [1.476, 8.018, 9.409], [6.476, 7.974, 12.26], [3.918, 0.04, 8.764], [9.706, 5.283, 10.201], [9.761, 5.662, 11.773], [4.142, 8.934, 9.152], [9.634, 3.344, 5.707], [9.035, 6.769, 6.379], [1.346, 0.962, 8.569], [1.815, 4.406, 11.826], [0.444, 4.849, 14.744], [6.416, 5.857, 5.998], [0.319, 8.673, 10.285], [2.049, 9.017, 6.418], [6.6, 1.88, 10.168], [10.226, 0.905, 8.6], [7.222, 6.597, 10.06], [4.352, 7.884, 7.87], [3.193, 3.701, 6.527], [1.365, 6.416, 9.285], [7.687, 7.649, 11.206], [0.735, 9.336, 5.561], [2.902, 8.394, 10.048], [5.909, 4.913, 12.542], [9.304, 1.963, 7.766], [6.295, 1.613, 11.732], [8.743, 6.346, 7.952], [9.842, 10.011, 7.873], [7.555, 2.086, 12.656], [4.4, 3.028, 5.614], [8.311, 9.046, 10.687], [3.531, 5.275, 7.008], [5.111, 4.029, 10.074], [0.843, 5.702, 12.153], [7.236, 1.981, 5.862], [2.794, 10.474, 6.526], [9.833, 9.723, 6.273], [7.792, 6.409, 5.424], [0.822, 3.36, 14.382], [0.405, 0.075, 15.634], [3.943, 6.858, 6.634], [9.796, 0.682, 10.149], [7.516, 4.09, 9.046], [10.116, 9.986, 12.502], [2.828, 7.73, 5.821], [3.059, 2.506, 7.649], [2.815, 0.906, 7.879], [6.134, 0.093, 12.122], [2.24, 7.96, 20.934], [5.821, 2.625, 20.943], [2.178, 2.631, 21.022], [4.943, 2.475, 12.14], [0.468, 5.461, 24.146], [2.08, 7.141, 16.146], [9.243, 3.474, 19.007], [0.544, 0.984, 20.468], [2.219, 8.126, 23.041], [7.467, 5.462, 24.146], [0.609, 2.462, 19.083], [0.06, 0.065, 18.581], [7.468, 6.714, 22.562], [0.242, 7.768, 18.795], [9.217, 8.125, 23.044], [5.512, 0.258, 20.104], [7.465, 3.99, 22.758], [5.714, 2.874, 23.048], [0.466, 9.24, 22.758], [9.216, 4.314, 24.573], [7.468, 0.21, 24.152], [7.465, 1.464, 22.57], [2.632, 1.528, 17.536], [0.467, 0.209, 24.152], [5.722, 9.562, 24.574], [2.217, 4.312, 24.576], [2.014, 3.918, 19.406], [7.716, 10.358, 18.709], [7.47, 9.243, 22.755], [7.532, 3.783, 14.842], [7.286, 6.645, 20.388], [7.424, 2.421, 18.886], [5.712, 1.506, 24.525], [7.788, 4.928, 19.391], [2.215, 6.754, 24.514], [0.64, 6.754, 20.404], [5.717, 6.757, 24.516], [3.966, 5.462, 24.144], [5.926, 3.806, 19.283], [3.964, 3.989, 22.756], [9.215, 9.561, 24.576], [9.219, 1.504, 24.525], [3.597, 3.05, 16.676], [9.599, 2.782, 17.148], [0.672, 1.361, 17.078], [2.214, 1.502, 24.527], [9.25, 9.08, 19.214], [5.714, 4.316, 24.57], [3.876, 1.379, 20.479], [3.933, 3.082, 19.173], [2.348, 0.171, 20.36], [2.215, 2.872, 23.051], [0.467, 6.713, 22.561], [3.967, 6.714, 22.561], [2.22, 9.56, 24.571], [5.474, 5.502, 20.272], [9.219, 6.755, 24.518], [9.2, 7.611, 20.885], [5.692, 7.956, 20.857], [0.467, 1.462, 22.569], [2.428, 5.522, 20.466], [7.602, 7.78, 18.81], [9.215, 2.874, 23.05], [3.929, 6.906, 20.383], [3.964, 1.463, 22.569], [5.72, 8.126, 23.042], [9.166, 2.491, 20.822], [3.969, 0.209, 24.152], [3.972, 9.242, 22.758], [9.249, 10.369, 20.8], [7.456, 1.056, 20.397], [0.467, 3.989, 22.759], [6.891, 1.992, 16.332], [2.188, 4.46, 17.493], [3.929, 6.966, 18.371], [4.688, 7.765, 15.89], [0.37, 5.786, 16.726], [8.468, 3.214, 13.586], [0.107, 4.961, 19.542], [5.802, 9.213, 18.37], [4.118, 5.171, 15.775], [4.091, 9.239, 12.803], [0.084, 8.916, 14.347], [5.992, 5.927, 14.497], [3.379, 4.727, 11.946], [3.428, 0.778, 13.817], [3.651, 6.696, 16.586], [9.003, 4.456, 12.545], [1.779, 2.606, 15.432], [4.635, 1.877, 15.359], [5.586, 3.507, 17.3]]}, "structure_after_r2SCAN": {"cell_angstrom": [10.5, 10.5, 30.0], "elements": "O O O Si O Si O Si O O O Si Si O Si O Si O O Si O O O Si Si O O O Si Si O Si O Si O Si O Si O Si O O Si O Si O O O O Si O O O O O O O O O O Si O Si O Si O O O O O Si O O O O O Hf O Hf Hf Hf Hf O O O O Hf O O Hf O O Hf O O Hf O O Hf O O O Hf O O O O Hf O Hf Hf O O O Hf O Hf O Hf O Hf O O Hf O O O O O O O O O O Hf Hf O Hf O Hf O O Hf O Pb O O O Pb V O Pb O O Pb Pb O Pb V O O O O", "tags": "0001011001011100000101101101110001101010100110110100101011000011010100011111211122112121222222122211211121212212221112121112222121121121221221121111111111111111111", "positions_angstrom": [[5.747, 2.725, 7.767], [1.735, 3.892, 5.799], [0.318, 4.396, 7.945], [6.225, 3.142, 9.245], [6.294, 5.914, 7.627], [4.945, 4.091, 11.755], [1.635, 4.003, 10.184], [0.259, 4.372, 6.318], [9.318, 0.576, 5.537], [9.008, 6.812, 12.091], [5.131, 6.697, 5.532], [9.791, 9.758, 10.951], [0.598, 4.977, 9.389], [1.508, 2.896, 12.577], [8.843, 1.992, 6.197], [10.344, 5.91, 5.914], [7.461, 5.685, 8.729], [9.013, 8.357, 6.177], [1.593, 8.544, 7.901], [5.418, 8.969, 11.837], [6.5, 4.325, 5.576], [5.381, 8.876, 10.191], [10.12, 1.864, 13.974], [5.953, 2.95, 6.178], [1.491, 8.024, 9.41], [6.62, 7.942, 12.251], [3.918, 0.04, 8.764], [9.725, 5.011, 10.282], [9.754, 5.398, 11.858], [4.164, 8.927, 9.142], [9.634, 3.344, 5.707], [9.035, 6.769, 6.379], [1.346, 0.962, 8.569], [1.887, 4.245, 11.772], [0.479, 4.138, 14.757], [6.416, 5.857, 5.998], [0.4, 8.766, 10.285], [2.049, 9.017, 6.418], [6.589, 1.799, 10.083], [10.226, 0.905, 8.6], [7.273, 6.546, 10.083], [4.352, 7.884, 7.87], [3.193, 3.701, 6.527], [1.238, 6.444, 9.331], [7.813, 7.562, 11.226], [0.735, 9.336, 5.561], [2.934, 8.357, 10.032], [5.949, 4.956, 12.619], [9.304, 1.963, 7.766], [6.394, 1.511, 11.662], [8.743, 6.346, 7.952], [9.842, 10.011, 7.873], [7.828, 1.778, 12.411], [4.4, 3.028, 5.614], [8.388, 8.963, 10.661], [3.531, 5.275, 7.008], [5.164, 4.012, 10.128], [0.845, 5.444, 12.231], [7.236, 1.981, 5.862], [2.794, 10.474, 6.526], [9.833, 9.723, 6.273], [7.792, 6.409, 5.424], [1.031, 2.79, 14.151], [0.482, -0.884, 15.504], [3.943, 6.858, 6.634], [9.778, 0.699, 10.148], [7.516, 4.09, 9.046], [10.124, 9.912, 12.501], [2.828, 7.73, 5.821], [3.059, 2.506, 7.649], [2.815, 0.906, 7.879], [5.915, 0.044, 12.087], [2.371, 6.518, 21.066], [6.009, 1.223, 21.07], [2.255, 1.218, 21.125], [5.179, 2.486, 12.204], [0.603, 4.015, 24.268], [2.227, 6.088, 16.318], [9.342, 2.137, 19.129], [0.717, -0.371, 20.582], [2.354, 6.679, 23.163], [7.602, 4.016, 24.268], [0.69, 1.098, 19.189], [0.186, -1.301, 18.609], [7.604, 5.268, 22.684], [0.42, 6.399, 18.955], [9.352, 6.679, 23.166], [5.667, -1.147, 20.257], [7.601, 2.544, 22.88], [5.849, 1.428, 23.17], [0.602, 7.794, 22.88], [9.351, 2.868, 24.695], [7.604, -1.237, 24.274], [7.6, 0.017, 22.692], [2.536, 0.77, 17.317], [0.602, -1.238, 24.274], [5.857, 8.116, 24.695], [2.352, 2.866, 24.697], [2.205, 2.468, 19.358], [7.891, 8.996, 18.848], [7.605, 7.797, 22.877], [7.719, 2.907, 14.871], [7.414, 5.26, 20.508], [7.517, 1.058, 18.94], [5.847, 0.06, 24.646], [7.905, 3.558, 19.514], [2.35, 5.308, 24.635], [0.784, 5.305, 20.534], [5.852, 5.311, 24.638], [4.101, 4.015, 24.266], [6.02, 2.41, 19.379], [4.099, 2.542, 22.878], [9.35, 8.114, 24.698], [9.354, 0.058, 24.646], [3.67, 2.159, 16.368], [9.682, 1.511, 17.221], [0.633, 0.057, 17.204], [2.35, 0.056, 24.648], [9.397, 7.703, 19.354], [5.85, 2.87, 24.692], [4.04, -0.021, 20.638], [4.094, 1.616, 19.41], [2.499, -1.195, 20.325], [2.35, 1.425, 23.173], [0.602, 5.267, 22.682], [4.102, 5.268, 22.682], [2.355, 8.113, 24.693], [5.592, 4.114, 20.342], [9.355, 5.309, 24.64], [9.336, 6.196, 21.005], [5.828, 6.537, 20.993], [0.602, 0.015, 22.691], [2.59, 4.078, 20.459], [7.75, 6.407, 18.934], [9.35, 1.427, 23.172], [4.059, 5.494, 20.504], [4.099, 0.016, 22.69], [5.855, 6.679, 23.164], [9.27, 1.116, 20.925], [4.104, -1.237, 24.273], [4.107, 7.795, 22.879], [9.44, 8.988, 20.916], [7.597, -0.301, 20.498], [0.602, 2.542, 22.88], [6.983, 1.001, 16.243], [2.455, 3.466, 17.602], [4.095, 5.785, 18.491], [4.821, 6.744, 16.086], [0.524, 4.726, 16.933], [8.715, 2.741, 13.548], [0.252, 3.575, 19.591], [5.962, 7.864, 18.477], [4.322, 4.177, 15.767], [4.128, 8.838, 12.744], [0.875, 8.575, 13.668], [6.222, 5.22, 14.752], [3.43, 4.586, 12.042], [3.648, 0.54, 13.338], [3.774, 5.615, 16.724], [8.968, 4.279, 12.748], [2.206, 2.023, 14.931], [4.83, 1.035, 15.115], [5.607, 2.34, 17.384]]}, "run_times": ["melt and quench of 2 cells with the learned potential PET-MAD, 64 runs (163 atoms): 3,244 to 5,828 s each on 4 vCPUs (AMD EPYC, Intel Xeon).", "r²SCAN relaxation, 127 runs (163 atoms): 108 to 819 s each on 16 vCPUs (AMD EPYC, Intel Xeon).", "HSE06 single point, 4 runs (163 atoms): 756 to 891 s each on 16 vCPUs (AMD EPYC)."]}